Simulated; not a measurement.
{"formula": "K4Cu8Te11", "space_group": "C2/m", "property": "Bader charges", "method": {"name": "r²SCAN+rVV10, with Bader's analysis of the density", "program": "our DFT code", "known_error": "In our tests on over 100 crystals, our DFT code's and VASP's mean charges of an element differed by 0.01 e in the median, and by about 0.3 e at most, in perchlorates, where our DFT code's match a calculation with all the electrons."}, "notes": ["Sites are numbered by element in the order of the structure's list, and are given only where an element's atoms differ by 0.05 e or more.", "A Bader charge is not an oxidation state: in a salt it's usually smaller, and in an alloy it also counts how the atoms share the space.", "Our own script averages the atoms' charges, and gives any maximum of the density on a bond between two like atoms of a non-metal or metalloid to those atoms.", "Electrons between the atoms, as in an electride, count as an atom's unless the density has a maximum there.", "The values leave out spin–orbit coupling.", "The remaining notes are on the crystal's structure and ground state.", "r²SCAN+rVV10 puts Cu's and Ag's filled d levels too high, so such a compound's gap is typically 0.6 to 1.1 eV too narrow, and can close."], "values": {"mean_charges_e": {"K": 0.8, "Cu": 0.16, "Te": -0.41}, "charges_of_unlike_sites_e": {"Te1": -0.33, "Te2": -0.46, "Te3": -0.34, "Te4": -0.6, "Te5": -0.36, "Te6": -0.46, "Te7": -0.28, "Te8": -0.41, "Te9": -0.43}, "mean_basin_volumes_Å3": {"K": 21.5, "Cu": 15.2, "Te": 36.8}}, "structure": {"cell": {"a": 23.941, "b": 6.758, "c": 18.342, "beta": 124.34}, "sites": [["K", "4i", 0.0636, 0, 0.222], ["K", "4i", 0.1236, 0, 0.6667], ["K", "4i", 0.2498, 0, 0.0914], ["K", "4i", 0.3536, 0, 0.4735], ["Cu", "8j", 0.0069, 0.2991, 0.3356], ["Cu", "8j", 0.0793, 0.3088, 0.9436], ["Cu", "8j", 0.1286, 0.3091, 0.1173], ["Cu", "8j", 0.2044, 0.3113, 0.3881], ["Te", "4i", 0.0676, 0, 0.0193], ["Te", "4i", 0.0671, 0, 0.4376], ["Te", "4i", 0.1982, 0, 0.4675], ["Te", "4i", 0.31, 0, 0.9426], ["Te", "4i", 0.4099, 0, 0.6889], ["Te", "4i", 0.4563, 0, 0.4052], ["Te", "4i", 0.464, 0, 0.8756], ["Te", "8j", 0.0946, 0.2095, 0.82], ["Te", "8j", 0.228, 0.2114, 0.2742]], "relaxed_in": "r²SCAN+rVV10", "starting_structure": "a calculated one from the Materials Project"}, "ground_state": {"method": "r²SCAN+rVV10", "program": "our DFT code", "energy_above_hull_meV_per_atom": 2, "magnetic_order": "none"}, "run_times": {"this_property": ["Our DFT code, r²SCAN+rVV10 single point with Bader charges (46 atoms, 108 k-points): 8.2 min on 16 vCPUs (Intel Xeon)."]}}